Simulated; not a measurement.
{"formula": "Li2PuBr6", "space_group": "P-31c", "property": "effective masses", "method": {"name": "r²SCAN+rVV10 without spin–orbit coupling or phonons, as the bare bands' conductivity masses, averaged over each edge's carriers at 300 K", "program": "The DFT code and BoltzTraP2 26.3.1", "known_error": "We have no test on magnets or on bands as narrow as its electrons', whose masses depend strongly on the functional, and whose real carriers often hop as small polarons."}, "notes": ["A carrier's mass is the harmonic mean over directions.", "The distance to the next band is the least at one k-point, among the states within 0.1 eV of the edge.", "The masses are averaged over magnetic domains.", "A density-of-states mass is that of one band with both spins which would hold as many carriers.", "The moments are held in their order, which a real crystal may have lost at 300 K. Another order, even of nearly the same energy, can halve or double a heavy mass.", "Values are capped at 50 mₑ. A heavier mass is only rough, and the interpolation's noise can make it far too light.", "In reality an actinide's 5f bands are much changed by spin–orbit coupling and by correlation, which are left out, so the figures for any edge that is made of them are only a rough guide.", "Coordinates of k are in the reciprocal axes of the conventional cell.", "The remaining notes are on the crystal's structure and ground state.", "A partly filled 5f shell has several states in r²SCAN, and a calculation can end in one that is up to 0.1 eV per atom above the lowest, with another gap and another ranking of the magnetic orders.", "r²SCAN puts the filled 5f levels of plutonium too high and the empty ones too low, so the real gap may be much wider than r²SCAN's, as it was by 1.5 to 2 eV in our tests of three dioxides.", "With spin–orbit coupling a gap in r²SCAN+rVV10 is usually too narrow, so it needn't be nearer the real one than the gap without.", "r²SCAN+rVV10 can choose the wrong magnetic order, or give one to a crystal that really has none."], "caution": "Some of these results are doubtful; see the notes after them.", "values": {"electron_mass_mₑ": 26, "electron_masses_by_direction_mₑ": {"in the ab plane": 18, "along c": "over 50"}, "electron_density_of_states_mass_mₑ": 15, "effective_density_of_conduction_states_at_300_K_per_cm3": 1.4e+21, "conduction_bottom_at": "near k = (0.45, −0.22, 0.27)", "distance_to_the_next_conduction_band_of_its_spin_eV": 0.0, "distance_to_the_conduction_bottom_of_the_other_spin_eV": 1.15, "hole_mass_mₑ": 2.5, "hole_masses_by_direction_mₑ": {"in the ab plane": 2.2, "along c": 3.2}, "hole_density_of_states_mass_mₑ": 1.7, "effective_density_of_valence_states_at_300_K_per_cm3": 5.4e+19, "valence_top_at": "Γ", "distance_to_the_next_valence_band_of_its_spin_eV": 0.0, "distance_to_the_valence_top_of_the_other_spin_eV": 0.52}, "structure": {"cell": {"a": 6.823, "c": 12.508}, "sites": [["Li", "2a", 0, 0, 0.25], ["Li", "2c", "1/3", "2/3", 0.25], ["Pu", "2d", "2/3", "1/3", 0.25], ["Br", "12i", -0.0024, 0.3306, 0.6273]], "relaxed_in": "r²SCAN+rVV10", "starting_structure": "a guess, made by putting other elements into another crystal's structure, and relaxing or resizing it with learned potentials"}, "ground_state": {"method": "r²SCAN+rVV10", "program": "dft", "energy_above_hull_meV_per_atom": 0, "magnetic_order": "ferromagnetic", "kind_of_order_is_decided_in_this_method": false}, "notes_on_the_results": {"notes": ["Electrons, whose edge lies at a point near k = (0.45, −0.22, 0.27): 17.9 mₑ in the ab plane and 450 along c, with a harmonic mean of 26.3. Their density-of-states mass, that of one band with both spins which would hold as many carriers as all their valleys do, is 14.8 mₑ. Two bands of one spin meet at the edge, to within 5 meV. The other spin's edge lies about 1.15 eV higher.", "The gap of these bands, 0.89 eV, is well under HSE06's, 2.20, so their edges may be other states than the real ones, or have other shapes.", "The remaining notes are on the crystal's structure and ground state.", "The ground state's moments on plutonium are the spins alone, without the orbital moments that spin–orbit coupling brings. The real moments on plutonium, and their order, may be quite different, or they may vanish.", "The magnetic order is undecided, since the lowest states are too close to rank with confidence.", "The gap depends on the order: in r²SCAN+rVV10 and on the same k-points, another state, with opposed spins and no net moment, has a gap that is 0.05 eV wider.", "A distortion to a lower symmetry strains the crystal by up to 1.2% and shifts atoms by up to 0.02 Å, which is averaged out in the structure that is given."]}, "run_times": {"this_property": ["r²SCAN+rVV10 single point with band energies, 6 runs (18 atoms, 75 k-points, spin-polarised): from 66 s (bands at 1 k-point) to 2.7 min (bands at 320 k-points) on 16 vCPUs, summing to 11 min.", "BoltzTraP2, band interpolation and Boltzmann transport (18 atoms, 13 bands, 390 irreducible k-points): 6 s on 4 vCPUs (Intel Xeon).", "Together these used 3.0 vCPU-hours."]}}